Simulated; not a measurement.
{"step": "Si–H + H in a bond of the channel → bare Si + H₂, in a cell of charge −1", "site": "a dangling bond on Si, backed by two Si and one O", "place": "0.5 Å into the Si from interface 4, the lower (001) face of Si under SiO₂", "stack": "HfO₂/SiO₂ on Si(001)", "series": ["H that takes the H off one passivated site (at H114, a dangling bond on Si, backed by two Si and one O) in a stack of HfO₂/SiO₂ on Si(001), by that H", "the step X–H + H in a bond of the channel → bare X + H₂, in a cell of charge −1 (X is the site's own atom), at the dangling bonds in a stack of HfO₂/SiO₂ on Si(001)", "X–H + H in a bond of the channel → bare X + H₂, in a cell of charge −1 (X is the site's own atom), at the dangling bond that H114 leaves in a stack of HfO₂/SiO₂ on Si(001), and in stacks of the same bonding, by the channel's share of Ge"], "model": "The clean cell has 289 atoms and is 10.9 × 10.9 Å in the plane. It repeats 16 Å of Si, 6 Å of amorphous SiO₂, 10 Å of amorphous HfO₂ and 6 Å of amorphous SiO₂, with no vacuum. The cell is a periodic stack of 16 Å of Si(001), at its own r²SCAN lattice in the plane, and 10 Å of amorphous HfO₂, of about 9.5 g/cm³, with 6 Å of amorphous SiO₂ between them on each side. The channel's two faces have 24 Si–O and 4 Si–H bonds, and 2 Si–Si between their own atoms. The film has just enough oxygen to close every shell. The learned potentials NEP89 and PET-MAD melted the film and cooled it over about 160 ps, with restraints that kept the faces' chosen bonds, the layers and a small dipole, and kept it from crystallising. It was chosen from several such quenches for a clean gap and a weak field in the channel, in r²SCAN. r²SCAN made and undid 24 defects in it, to let it settle, and relaxed its atoms and its period. A real interface has many local structures, and this is only one model.", "method": "Plane-wave PAW DFT in our DFT code, with waves that fade out about a cutoff of 510 eV and end at 561, the one k-point (¼, ¼, ¼) and 0.01 eV of Gaussian smearing. A model of springs sketched routes for this step, with its possible partners and the sides from which they meet. A learned potential followed those, and proposed 3 routes. The meta-GGA r²SCAN took a single point at each one's top, and relaxed the ends of each, with all atoms free in a fixed lattice. It ran a climbing-image nudged elastic band of five inner images on 1 of them. The values in the screened hybrid HSE06 and the double range-separated hybrid HISS are single points on r²SCAN's structures. A charge's periodic images are removed by this study's own solution of Komsa and Pasquarello's model for layered dielectrics. A band edge is the bulk's in the same functional, lined up by the potential in its layer. Every functional's start, top and end were solved with a search for lower electronic states. This is one step at one site of one model, and another mechanism can be lower. The energies have no vibrations, tunnelling or temperature.", "known_errors": "Against 10 measured activation energies of H₂'s reaction with dangling bonds and of the H's loss, with zero-point terms, HSE06 was 0.35 eV off on average (16% of their size). That missed our marks, but beat predicting no change between like cases. The others' mean misses were: HISS 0.36 eV (17%), r²SCAN 0.39 eV (18%). At the Si and Ge of a channel, its barriers counted from H₂ in the gas were on average 0.33 eV too low (21%), and its energies to free an H atom 0.48 eV too high (18%). Some of the measured barriers count from H₂ dissolved in the oxide, which could move that first error by 0.1 eV (6%) either way. Those are all in Si, SiGe, SiC or SiO₂, and no other material's, passivant's or step's energy was checked. This stack's HSE06 barrier for holes from Si into amorphous SiO₂, as a mean over its interfaces, is 0.61 eV (14%) under the median of 4 laboratories' measurements. This stack's HSE06 barrier for holes from amorphous HfO₂ into amorphous SiO₂, as a mean over its interfaces, is 0.54 eV (53%) under the median of 2 laboratories' measurements. This stack's HSE06 barrier for electrons from the valence edge of Si into amorphous SiO₂, as a mean over its interfaces, is 0.63 eV (15%) under the median of 2 laboratories' measurements. In 162 cases drawn at random, a wider search from another seed found a top over 0.1 eV lower in r²SCAN for 11, by up to 1.05 eV (65% of its barrier). In 124 cases, VASP's r²SCAN barrier on the same structures differed by 0.01 eV on average (0.9%). A site alone was relaxed once from the clean stack's structure, with no search for lower forms. ", "notes": ["In r²SCAN H291 starts on Si1 alone, and not midway in a bond.", "HSE06 gave no path of its own. Its end relaxed to quite another structure. The hybrids' values are single points on r²SCAN's path.", "In r²SCAN another route's end, with the products placed otherwise, lies 0.24 eV under this one's, so the barrier from there is that much higher."], "conventions": "The reaction energy is the end's less the start's. Each is this route's own local minimum, with the reactants or the products side by side, and their lowest form can lie well under it. Atoms keep their numbers in the clean stack, but for added ones and the site's own H, which follow those, and z runs across the layers. Each near atom is given in one periodic image, so a bond may cross the cell's edge. An IAO charge is an atom's charge in our DFT code's intrinsic atomic orbitals. This thin cell's gap is wider than the bulk's, so it can hold a carrier on atoms that it would leave in a thick layer.", "bonds_in_r²SCAN": {"broken": ["Si1–H291", "Si4–H290"], "formed": ["H290–H291"]}, "barrier_eV": {"HSE06": 1.52, "HISS": 1.78, "r²SCAN": 1.41}, "reverse_barrier_eV": {"HSE06": 0.69, "HISS": 0.81, "r²SCAN": 0.61}, "reaction_energy_eV": {"HSE06": 0.83, "HISS": 0.97, "r²SCAN": 0.8}, "eV over the neutral dangling bond alone, H₂ in the gas and an electron at the conduction edge of Si": {"start": {"HSE06": -0.78, "HISS": -0.87, "r²SCAN": -0.7}, "top": {"HSE06": 0.75, "HISS": 0.91, "r²SCAN": 0.71}, "end": {"HSE06": 0.06, "HISS": 0.11, "r²SCAN": 0.09}}, "agreement_of_the_functionals": {"spread_of_the_barrier": "0.37 eV, or 24% of HSE06's barrier", "all_give_the_reaction_energy_one_sign": true}, "paths": {"r²SCAN": {"distance_along_it_angstrom": [0.0, 0.82, 1.73, 2.64, 3.49, 4.25, 4.96], "uncorrected_energy_eV": [0.0, 0.05, 0.37, 1.42, 1.02, 0.85, 0.81], "lengths_angstrom": {"Si1–H291": [1.5, 1.51, 1.52, 1.9, 2.54, 3.06, 3.54], "Si4–H290": [1.49, 1.49, 1.5, 1.79, 2.24, 2.49, 2.72], "Si10–H291": [2.74, 2.75, 2.73, 2.69, 3.05, 3.55, 3.96], "H290–H291": [3.42, 2.98, 2.1, 0.99, 0.77, 0.75, 0.75]}}}, "hydrogen's_vibrations_in_r²SCAN": {"moving_atoms_with_all_others_held": ["H290", "H291"], "harmonic_modes_per_cm": {"start": [496, 648, 742, 1008, 2009, 2110], "top": ["518i", 535, 757, 1084, 1147, 1404], "end": [133, 225, 287, 404, 459, 4271]}, "zero_point_energy_to_add_eV": {"barrier": {"H": -0.129, "D": -0.092}, "reverse_barrier": {"H": -0.053, "D": -0.037}, "reaction_energy": {"H": -0.077, "D": -0.054}}}, "rates": {"about": "Estimates as (kT/h) exp(−barrier/kT), with any zero-point term above, and with no entropy or tunnelling. They are for atoms that already lie as at that end, so the supply of a reactant isn't in them. A barrier under 0.15 eV has none, nor has a path with no top between its ends, or an end that is held or that lies over a dip. The isotope ratio is from the harmonic partition functions of the modes above. An error of 0.1 eV is a factor of 18 at 125 °C, and of 6 at 400 °C.", "forward at 125 °C": {"log10_per_second": {"HSE06": -4.7, "HISS": -8.0, "r²SCAN": -3.3}, "spread_in_decades": 4.7, "rate_over_that_with_D_for_every_moving_H": 3.3}, "forward at 400 °C": {"log10_per_second": {"HSE06": 2.7, "HISS": 0.8, "r²SCAN": 3.6}, "spread_in_decades": 2.8, "rate_over_that_with_D_for_every_moving_H": 2.1}, "reverse at 125 °C": {"log10_per_second": {"HSE06": 4.9, "HISS": 3.3, "r²SCAN": 5.9}, "spread_in_decades": 2.6, "rate_over_that_with_D_for_every_moving_H": 3.3}, "reverse at 400 °C": {"log10_per_second": {"HSE06": 8.4, "HISS": 7.5, "r²SCAN": 9.0}, "spread_in_decades": 1.5, "rate_over_that_with_D_for_every_moving_H": 2.5}}, "electrons_in_HSE06": {"gap of Si, eV": 1.13, "start": {"iao_charges": {"H290": -0.12, "H291": -0.16, "Si4": 0.67, "Si1": 0.94, "Si10": -0.22}, "localised orbitals over the valence edge of Si": [{"eV": 0.41, "spin": "both", "filling": 1.0, "largest_shares": {"Si10": 0.22, "Si1": 0.08, "Si9": 0.06, "H291": 0.04}}]}, "top": {"iao_charges": {"H290": 0.01, "H291": -0.14, "Si4": 0.39, "Si1": 0.96, "Si10": -0.15}, "localised orbitals over the valence edge of Si": [{"eV": 0.57, "spin": "both", "filling": 1.0, "largest_shares": {"Si4": 0.2, "Si10": 0.17, "H291": 0.08, "H290": 0.06}}]}, "end": {"iao_charges": {"H290": 0.01, "H291": -0.03, "Si4": 0.2, "Si1": 1.02, "Si10": -0.1}, "localised orbitals over the valence edge of Si": [{"eV": 0.74, "spin": "both", "filling": 1.0, "largest_shares": {"Si4": 0.42, "Si10": 0.1, "Si15": 0.09}}]}}, "ends_in_r²SCAN": {"start": [{"atom": "H290", "bonds_angstrom": {"Si4": 1.493}}, {"atom": "H291", "bonds_angstrom": {"Si1": 1.503}}, {"atom": "Si4", "bonds_angstrom": {"H290": 1.493, "O110": 1.651, "Si10": 2.342, "Si15": 2.344}, "bond_angles_degrees": [101.8, 106.9, 107.4, 110.1, 113.3, 116.2]}, {"atom": "Si1", "bonds_angstrom": {"H291": 1.503, "O109": 1.682, "O111": 1.754, "Si9": 2.365, "Si10": 2.527}}, {"atom": "Si10", "bonds_angstrom": {"Si18": 2.32, "Si4": 2.342, "Si19": 2.342, "Si1": 2.527}, "bond_angles_degrees": [98.1, 107.9, 108.1, 112.2, 113.5, 115.5]}], "end": [{"atom": "H290", "bonds_angstrom": {"H291": 0.749}}, {"atom": "H291", "bonds_angstrom": {"H290": 0.749}}, {"atom": "Si4", "bonds_angstrom": {"O110": 1.701, "Si15": 2.409, "Si10": 2.413}, "bond_angles_degrees": [94.9, 96.4, 101.4]}, {"atom": "Si1", "bonds_angstrom": {"O109": 1.639, "O111": 1.684, "Si9": 2.322, "Si10": 2.413}, "bond_angles_degrees": [97.7, 102.5, 103.8, 107.8, 112.8, 130.1]}, {"atom": "Si10", "bonds_angstrom": {"Si19": 2.363, "Si18": 2.386, "Si4": 2.413, "Si1": 2.413}, "bond_angles_degrees": [99.4, 106.1, 110.8, 111.7, 112.5, 115.5]}]}, "near_atoms_in_r²SCAN_angstrom": {"start": {"H291": [-1.14, -0.15, 0.31], "H290": [2.1, -1.26, 0.24], "Si1": [-1.09, 1.15, 1.05], "O111": [-2.07, 1.88, -0.2], "O109": [0.28, 2.11, 0.85], "Si4": [1.45, -1.84, 1.46], "Si10": [0.22, -0.27, 2.68], "O110": [0.39, -3.0, 0.93], "O194": [-0.26, 2.69, -1.88], "Si243": [-1.84, 2.24, -1.72], "O152": [2.45, 1.63, -1.6], "O232": [-1.85, 0.95, -2.75], "Si228": [1.37, 2.87, -1.71], "Si2": [1.33, 3.32, 1.15], "O155": [-0.37, -3.16, -2.23], "O118": [-3.84, -1.64, -0.4], "Si224": [-1.03, 0.6, -4.05], "Si9": [-2.49, 2.21, 2.63], "Si18": [1.71, 0.94, 3.99], "O267": [0.5, 1.2, -4.23], "Si3": [-0.63, -4.21, 1.3], "Si19": [-1.06, -1.77, 3.95], "O115": [4.42, 0.86, -0.03], "Si185": [4.06, 1.32, -1.52], "O187": [-0.58, -0.94, -4.34], "Si8": [-4.06, -2.01, 1.19], "Si15": [3.0, -3.12, 2.67], "Hf266": [0.27, -2.83, -4.07], "Si17": [-1.09, 3.64, 3.91], "Si26": [0.31, 2.32, 5.3], "Si25": [-2.38, -0.48, 5.4], "Si20": [1.69, -4.56, 4.0]}, "top, those over 0.1 Å from the start": {"H291": [0.0, 0.0, 0.0], "H290": [0.83, -0.54, 0.0], "Si1": [-0.95, 1.18, 1.14], "O111": [-2.01, 1.44, -0.18], "O109": [0.24, 2.32, 0.99], "Si4": [1.41, -1.73, 1.2], "O110": [0.32, -2.95, 0.86], "O194": [-0.28, 2.59, -1.77], "Si243": [-1.83, 2.05, -1.65], "Si2": [1.37, 3.47, 1.17], "Si18": [1.64, 1.01, 3.92], "Si15": [2.94, -3.0, 2.55], "Si20": [1.7, -4.43, 3.97]}, "end, those over 0.1 Å from the start": {"H291": [-0.13, -0.57, -1.52], "H290": [0.57, -0.56, -1.25], "Si1": [-1.05, 1.35, 1.31], "O111": [-1.89, 1.3, -0.14], "O109": [0.19, 2.39, 1.02], "Si4": [1.56, -1.77, 0.97], "Si10": [0.24, -0.37, 2.42], "O110": [0.36, -2.97, 0.8], "O194": [-0.27, 2.57, -1.74], "Si243": [-1.81, 2.0, -1.59], "O232": [-1.86, 0.84, -2.75], "Si2": [1.36, 3.51, 1.19], "O155": [-0.37, -3.26, -2.23], "Si9": [-2.55, 2.4, 2.74], "Si18": [1.59, 1.01, 3.84], "Si19": [-1.1, -1.67, 3.86], "Si15": [2.9, -2.98, 2.57], "Si17": [-1.1, 3.81, 3.95], "Si20": [1.71, -4.41, 4.0]}}, "run_times": ["r²SCAN relaxation in our DFT code (289 atoms): 156 s on 16 vCPUs (AMD EPYC).", "r²SCAN single point with a search for lower states in our DFT code, 5 runs (288 to 290 atoms): 184 to 936 s each on 32 vCPUs (AMD EPYC, AMD EPYC 9755, Intel Xeon).", "sketches of the reaction's routes from a model of springs: 6 s on 2 vCPUs (AMD EPYC).", "searches for saddles and their ends with a learned potential, and not DFT (290 atoms): 145 s on one shared H100.", "r²SCAN single point in our DFT code, 3 runs (290 atoms): 128 to 220 s each on 16 vCPUs (Intel Xeon, Intel Xeon 6975P-C).", "r²SCAN relaxation of a reaction's end in our DFT code, 7 runs (288 to 290 atoms): 232 to 1,285 s each on 16 vCPUs (AMD EPYC, Intel Xeon).", "r²SCAN elastic band in our DFT code (290 atoms): 1,557 s on 32 vCPUs (Intel Xeon).", "HSE06 relaxation in our DFT code (289 atoms): 481 s on 32 vCPUs (AMD EPYC).", "HSE06 single point with a search for lower states in our DFT code, 6 runs (288 to 290 atoms): 62 to 85 s each on one H100.", "HSE06 relaxation of a reaction's end in our DFT code, 2 runs (290 atoms): 29 to 49 s each on one H100.", "HISS single point with a search for lower states in our DFT code, 4 runs (288 to 290 atoms): 81 to 111 s each on one H100.", "HISS single point with a search for lower states in our DFT code (289 atoms): 92 s on one H200.", "r²SCAN displacements of hydrogen in our DFT code, 3 runs (290 atoms): 542 to 1,296 s each on 16 vCPUs (AMD EPYC, Intel Xeon)."]}